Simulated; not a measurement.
{"formula": "Hf3NbC2N2", "space_group": "R-3m", "property": "plasma frequency and Fermi velocity", "method": {"name": "r²SCAN", "program": "The DFT code and BoltzTraP2 26.3.1", "known_error": "In our tests on 28 metals, its plasma frequencies missed the measured ones by 13% in the median and were mostly too high, most of all in the magnets Fe and FeSn, at 1.7 and 2.6 times the measured."}, "notes": ["BoltzTraP2 interpolated the bands from 4743 irreducible k-points. The sums over the Fermi surface are at 300 K, without spin–orbit coupling. The plasma frequency is Drude's, unscreened. All electrons are taken to have one mean free path λ, which isn't calculated. Correlations that make electrons heavier are left out."], "values": {"plasma_frequency_eV": 6.23, "rms_fermi_velocity_1e5_m_per_s": 7.93, "resistivity_times_mean_free_path_1e-16_ohm_m2": 10.4, "lowest_plasma_frequency_eV": 5.32, "highest_plasma_frequency_eV": 6.64, "resistivity_times_mean_free_path_along_best_axis_1e-16_ohm_m2": 9.3, "resistivity_times_mean_free_path_along_worst_axis_1e-16_ohm_m2": 13.8}, "structure": {"cell": {"a": 3.218, "c": 31.453}, "sites": [["Hf", "3a", 0, 0, 0], ["Hf", "6c", 0, 0, 0.2479], ["Nb", "3b", 0, 0, 0.5], ["C", "6c", 0, 0, 0.1253], ["N", "6c", 0, 0, 0.374]], "relaxed_in": "r²SCAN", "starting_structure": "a calculated one, made by putting other elements into a structure from the Materials Project or the Crystallography Open Database and relaxing it with the learned potential PET-OMat"}, "ground_state": {"method": "r²SCAN", "program": "dft", "energy_above_hull_meV_per_atom": 14, "magnetic_order": "none"}, "notes_on_the_results": {"notes": ["The plasma frequency is 6.64 eV in the ab plane and 5.32 along c, with a root mean square of 6.23. On their own k-mesh, these sums have 0.28 states per eV and atom at the Fermi level.", "The resistivity times λ is 9.30 × 10⁻¹⁶ Ω m² in the ab plane and 13.8 along c, with a harmonic mean of 10.4."]}, "run_times": {"this_property": ["r²SCAN single point with band energies, 2 runs (8 atoms, 432 k-points): 13 s (bands at 88 k-points) and 17 s (bands at 198 k-points) on 4 vCPUs (AMD EPYC).", "r²SCAN single point with band energies, 8 runs (8 atoms, 432 k-points): from 9 s (bands at 320 k-points) to 29 s (bands at 2,372 k-points) on 16 vCPUs (AMD EPYC), summing to 2.0 min.", "BoltzTraP2, band interpolation and Boltzmann transport, 4 runs (8 atoms, 4 bands): from 10 s (595 irreducible k-points) to 22 s (1,456 irreducible k-points) on 4 vCPUs (Intel Xeon), summing to 55 s.", "BoltzTraP2, band interpolation and Boltzmann transport (8 atoms, 4 bands, 4,743 irreducible k-points): 84 s on 32 vCPUs (AMD EPYC).", "Together these used 83 vCPU-minutes."]}}